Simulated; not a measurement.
{"formula": "Zr4CSb2P", "space_group": "P-3m1", "property": "optical response and colour of a metal", "method": {"name": "r²SCAN", "program": "dft", "known_error": "In our tests on 21 metals, its reflectance near 633 nm missed the measured one by 4 percentage points in the median, but by 19 to 28 in copper, TiN and AuAl₂, and in an earlier test by 38 in VN."}, "notes": ["The spectrum is that of independent particles, without local fields or spin–orbit coupling. The free electrons' damping isn't calculated, but taken as 0.1 eV. The transitions between bands are smeared by 0.1 eV, and their lifetimes, which would smooth peaks and dips, are left out.", "A reflectance is a flat surface's at normal incidence, and the colour is that of its mirror reflection in daylight. They and ε are means over polarisations. The film is free-standing and has that mean ε, and the sunlight is AM1.5G. The sphere is far smaller than the wavelength, and a value for a range is a mean over photon energy. The dip is the lowest clear local minimum from 390 to 750 nm, and its place is only rough.", "The lowest plasmon is taken as the first energy at which ε₁ rises through zero with an ε₂ under 2, or under 5 if that zero is sharp. The strongest peak of energy loss can lie far higher. Over 8 eV ε₁ often grazes zero, so the plasmon can be many eV wide, and another zero could have counted. Its energy hasn't been tested against measurement."], "values": {"unscreened_plasma_energy_of_free_electrons_eV": 3.05, "least_unscreened_plasma_energy_over_polarisations_eV": 2.98, "polarisation_of_plasmon_and_onset": "none, as they are those of the mean ε", "lowest_plasmon_eV": 17.98, "interband_onset_eV": null, "reflectance_percent": {"450 nm": 45, "550 nm": 52, "633 nm": 48, "650 nm": 48}, "permittivity_at_633_nm": {"ε1": 5.6, "ε2": 18}, "dip_in_reflectance": {"wavelength_nm": 650, "reflectance_percent": 48}, "interband_ε2": {"0.5 eV": 48, "0.75 eV": 30, "1 eV": 28, "1.25 eV": 28, "1.5 eV": 24, "2 eV": 18, "3 eV": 14, "5 eV": 8.5}, "colour_CIELAB": {"L*": 76, "a*": -4, "b*": 5, "C*": 6}, "sunlight_absorbed_by_an_opaque_piece_percent": 47, "daylight_through_a_10_nm_film_percent": 23, "width_of_hyperbolic_range_eV": 0.0, "absorption_of_a_small_sphere_in_water_um2_per_um3": {"400 to 700 nm": 14, "700 to 1350 nm": 5.4}, "mean_interband_ε2_from_800_to_2500_nm": 30}, "structure": {"cell": {"a": 3.65, "c": 13.624}, "sites": [["Zr", "2d", "1/3", "2/3", 0.0873], ["Zr", "2d", "1/3", "2/3", 0.3929], ["C", "1a", 0, 0, 0], ["Sb", "2d", "1/3", "2/3", 0.7577], ["P", "1b", 0, 0, 0.5]], "relaxed_in": "r²SCAN", "starting_structure": "a calculated one from the Open Quantum Materials Database"}, "ground_state": {"method": "r²SCAN", "program": "dft", "energy_above_hull_meV_per_atom": 75, "magnetic_order": "none"}, "notes_on_the_results": {"notes": ["The free electrons' plasma energy is 3.05 eV (3.0 across c and 3.2 along c). The mean ε₁ first rises through zero at 0.74 eV, but with an ε₂ of 33 that is too damped to count as a plasmon. The lowest zero that is sharp, or has little loss, is the plasmon at 17.98 eV.", "The mean ε₂ of the transitions between bands is already over 1 at 0.3 eV, the lowest energy that is looked at, so no onset is given. A clear window, in which it stays under 1 just above the plasmon, is looked for only where the plasmon lies under 5 eV.", "At 633 nm, depending on the polarisation, it reflects 46% across c and 51% along c, a contrast of 5 points.", "The absorption of a small sphere of it in water has no strong, clear peak between 0.5 and 5 eV, but rises to 54 μm² per μm³ by 5 eV. The sphere's plasmon needs ε₁ near −3.5 and a small ε₂.", "From 3.96 eV to 5.04 eV, ε₁ is negative for one polarisation and positive for another, and that is the widest of several such stretches. But to count as hyperbolic it has to be larger in size than ε₂ in both, and no such range is 0.05 eV wide. Within that stretch it comes nearest at 4.75 eV, where ε is −1.2 + 8.1i across c and 1.5 + 9.9i along c."]}, "run_times": {"this_property": ["r²SCAN single point with independent-particle optics (8 atoms, 576 k-points, 110 bands, k·p interpolation between the k-points): 74 s on 4 vCPUs (AMD EPYC)."]}}